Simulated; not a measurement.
{"formula": "CdZn4Te5", "space_group": "P3m1", "property": "Raman spectrum", "method": {"name": "harmonic modes at Γ, from force constants by displacements in r²SCAN+rVV10, and Born charges and Raman tensors by perturbation theory in r²SCAN, with Placzek's formula for a powder's areas at 532 nm and 300 K, off resonance", "program": "The DFT code, with our own scripts for the modes, their symmetries and their areas", "known_error": "In our tests on 40 insulators, half of 110 measured Raman lines were met within 1.4%, and nine in ten within 7%; the line of largest area was the one that is measured strongest in 8 of 10 crystals (whose spectra we took from memory), and no efficiency was set against a measured one."}, "notes": ["Strongest means of largest area. Widths aren't calculated, and a narrow line may stand taller.", "Only a few kinds of bond are examined in naming a mode's motion, so it may also stretch others.", "Polar modes are given at their transverse frequencies, with only the Raman area that is scattered within about 15 cm⁻¹ of those. Their longitudinal and oblique waves scatter at other frequencies, and are left out of the lines, the total and the shares.", "Stability away from Γ wasn't calculated.", "The values leave out spin–orbit coupling.", "The remaining notes are on the crystal's structure and ground state.", "The gap in r²SCAN+rVV10 is typically 20 to 30% too narrow, by our tests.", "With spin–orbit coupling a gap in r²SCAN+rVV10 is usually too narrow, so it needn't be nearer the real one than the gap without."], "caution": "Some of these results are doubtful; see the notes after them.", "values": {"lines_allowed_by_symmetry": 38, "strongest_line_cm-1": 135, "strongest_line_percent_of_area": 14, "strongest_line_efficiency_1e-9_per_cm_per_sr": 39, "total_efficiency_1e-9_per_cm_per_sr": 280, "lines": [{"frequency_cm-1": 15, "symmetry": "E", "area_percent_of_strongest": null, "kinetic_energy_and_motion": "Te 62%, Zn 25%"}, {"frequency_cm-1": 15, "symmetry": "E", "area_percent_of_strongest": null, "kinetic_energy_and_motion": "Te 61%, Zn 23%, Cd 15%"}, {"frequency_cm-1": 25, "symmetry": "E", "area_percent_of_strongest": null, "kinetic_energy_and_motion": "Te 57%, Cd 27%, Zn 16%"}, {"frequency_cm-1": 28, "symmetry": "E", "area_percent_of_strongest": null, "kinetic_energy_and_motion": "Te 63%, Zn 30%"}, {"frequency_cm-1": 31, "symmetry": "E", "area_percent_of_strongest": null, "kinetic_energy_and_motion": "Te 56%, Cd 22%, Zn 21%"}, {"frequency_cm-1": 34, "symmetry": "E", "area_percent_of_strongest": null, "kinetic_energy_and_motion": "Te 63%, Zn 33%"}, {"frequency_cm-1": 38, "symmetry": "E", "area_percent_of_strongest": null, "kinetic_energy_and_motion": "Te 63%, Zn 36%"}, {"frequency_cm-1": 38, "symmetry": "A1", "area_percent_of_strongest": null, "kinetic_energy_and_motion": "Te 62%, Zn 24%"}, {"frequency_cm-1": 38, "symmetry": "A1", "area_percent_of_strongest": null, "kinetic_energy_and_motion": "Te 64%, Zn 27%"}, {"frequency_cm-1": 40, "symmetry": "E", "area_percent_of_strongest": null, "kinetic_energy_and_motion": "Te 63%, Zn 37%"}, {"frequency_cm-1": 41, "symmetry": "E", "area_percent_of_strongest": null, "kinetic_energy_and_motion": "Te 62%, Zn 38%"}, {"frequency_cm-1": 73, "symmetry": "A1", "area_percent_of_strongest": 5, "kinetic_energy_and_motion": "Te 60%, Cd 21%, Zn 19%"}, {"frequency_cm-1": 75, "symmetry": "A1", "area_percent_of_strongest": "<1", "kinetic_energy_and_motion": "Te 67%, Zn 32%"}, {"frequency_cm-1": 103, "symmetry": "A1", "area_percent_of_strongest": 25, "kinetic_energy_and_motion": "Te 63%, Zn 23%"}, {"frequency_cm-1": 105, "symmetry": "A1", "area_percent_of_strongest": 3, "kinetic_energy_and_motion": "Te 68%, Zn 29%"}, {"frequency_cm-1": 125, "symmetry": "A1", "area_percent_of_strongest": 69, "kinetic_energy_and_motion": "Te 64%, Zn 21%"}, {"frequency_cm-1": 126, "symmetry": "A1", "area_percent_of_strongest": 88, "kinetic_energy_and_motion": "Te 70%, Zn 26%"}, {"frequency_cm-1": 135, "symmetry": "A1", "area_percent_of_strongest": 100, "kinetic_energy_and_motion": "Te 73%, Zn 22%"}, {"frequency_cm-1": 153, "symmetry": "E", "area_percent_of_strongest": "<1", "kinetic_energy_and_motion": "Te 50%, Cd 50%; stretches Cd–Te"}, {"frequency_cm-1": 153, "symmetry": "E", "area_percent_of_strongest": 72, "kinetic_energy_and_motion": "Te 50%, Cd 50%; stretches Cd–Te"}, {"frequency_cm-1": 161, "symmetry": "A1", "area_percent_of_strongest": 5, "kinetic_energy_and_motion": "Te 46%, Cd 46%; stretches Cd–Te"}, {"frequency_cm-1": 169, "symmetry": "E", "area_percent_of_strongest": 38, "kinetic_energy_and_motion": "Zn 62%, Te 38%; stretches Zn–Te"}, {"frequency_cm-1": 170, "symmetry": "E", "area_percent_of_strongest": 2, "kinetic_energy_and_motion": "Zn 63%, Te 37%; stretches Zn–Te"}, {"frequency_cm-1": 170, "symmetry": "A1", "area_percent_of_strongest": 10, "kinetic_energy_and_motion": "Te 46%, Cd 45%; stretches Cd–Te"}, {"frequency_cm-1": 170, "symmetry": "E", "area_percent_of_strongest": 2, "kinetic_energy_and_motion": "Zn 64%, Te 36%; stretches Zn–Te"}, {"frequency_cm-1": 171, "symmetry": "E", "area_percent_of_strongest": 2, "kinetic_energy_and_motion": "Zn 64%, Te 36%; stretches Zn–Te"}, {"frequency_cm-1": 172, "symmetry": "E", "area_percent_of_strongest": 5, "kinetic_energy_and_motion": "Zn 64%, Te 35%; stretches Zn–Te"}, {"frequency_cm-1": 173, "symmetry": "E", "area_percent_of_strongest": 10, "kinetic_energy_and_motion": "Zn 65%, Te 35%; stretches Zn–Te"}, {"frequency_cm-1": 174, "symmetry": "E", "area_percent_of_strongest": 2, "kinetic_energy_and_motion": "Zn 66%, Te 34%; stretches Zn–Te"}, {"frequency_cm-1": 175, "symmetry": "E", "area_percent_of_strongest": 54, "kinetic_energy_and_motion": "Zn 66%, Te 34%; stretches Zn–Te"}, {"frequency_cm-1": 179, "symmetry": "A1", "area_percent_of_strongest": 44, "kinetic_energy_and_motion": "Zn 69%, Te 31%; stretches Zn–Te"}, {"frequency_cm-1": 183, "symmetry": "A1", "area_percent_of_strongest": 5, "kinetic_energy_and_motion": "Zn 73%, Te 27%; stretches Zn–Te"}, {"frequency_cm-1": 187, "symmetry": "A1", "area_percent_of_strongest": 11, "kinetic_energy_and_motion": "Zn 68%, Te 30%; stretches Zn–Te"}, {"frequency_cm-1": 192, "symmetry": "A1", "area_percent_of_strongest": 4, "kinetic_energy_and_motion": "Zn 68%, Te 32%; stretches Zn–Te"}, {"frequency_cm-1": 197, "symmetry": "A1", "area_percent_of_strongest": 36, "kinetic_energy_and_motion": "Zn 65%, Te 33%; stretches Zn–Te"}, {"frequency_cm-1": 199, "symmetry": "A1", "area_percent_of_strongest": 23, "kinetic_energy_and_motion": "Zn 64%, Te 34%; stretches Zn–Te"}, {"frequency_cm-1": 202, "symmetry": "A1", "area_percent_of_strongest": 49, "kinetic_energy_and_motion": "Zn 63%, Te 34%; stretches Zn–Te"}, {"frequency_cm-1": 203, "symmetry": "A1", "area_percent_of_strongest": 43, "kinetic_energy_and_motion": "Zn 66%, Te 34%; stretches Zn–Te"}], "optical_modes_by_where_symmetry_allows_them": {"Raman and infrared": "19A1 + 19E"}, "mean_electronic_permittivity": 7.62}, "structure": {"cell": {"a": 4.34, "c": 35.983}, "sites": [["Cd", "1a", 0, 0, 0], ["Cd", "1a", 0, 0, 0.2073], ["Zn", "1a", 0, 0, 0.4069], ["Zn", "1a", 0, 0, 0.602], ["Zn", "1a", 0, 0, 0.7971], ["Zn", "1b", "1/3", "2/3", 0.1017], ["Zn", "1b", "1/3", "2/3", 0.3093], ["Zn", "1b", "1/3", "2/3", 0.5044], ["Zn", "1b", "1/3", "2/3", 0.6995], ["Zn", "1b", "1/3", "2/3", 0.8944], ["Te", "1a", 0, 0, 0.0779], ["Te", "1a", 0, 0, 0.2852], ["Te", "1a", 0, 0, 0.4802], ["Te", "1a", 0, 0, 0.6754], ["Te", "1a", 0, 0, 0.8705], ["Te", "1b", "1/3", "2/3", 0.1748], ["Te", "1b", "1/3", "2/3", 0.3827], ["Te", "1b", "1/3", "2/3", 0.5778], ["Te", "1b", "1/3", "2/3", 0.7729], ["Te", "1b", "1/3", "2/3", 0.9675]], "relaxed_in": "r²SCAN+rVV10", "starting_structure": "a calculated one from the Alexandria database"}, "ground_state": {"method": "r²SCAN+rVV10", "program": "dft", "energy_above_hull_meV_per_atom": 18, "magnetic_order": "none"}, "notes_on_the_results": {"notes": ["Its lines under 50 cm⁻¹ aren't counted among the strongest, in the shares or in the efficiencies. They lie close to the laser's own line, and their areas go nearly as the inverse square of an unsure frequency. As calculated, and in percent of the strongest line above 50 cm⁻¹, those areas are 54 at 15, 6 at 15, under 1 at 25, 8 at 28, 237 at 31, 8 at 34, 12 at 38, under 1 at 38, 82 at 38, 3 at 40 and 7 at 41 cm⁻¹.", "The line at 126 cm⁻¹ is 88% as strong as the strongest, so a small error could make them change places.", "In the vibration at 135 cm⁻¹, with the largest move of an atom taken as 0.1 Å, the first-order changes of length include −0.06 to +0.06 Å for Zn–Te (2.63 to 2.65 Å long, and changing most at 2.65) and 0.00 to +0.06 Å for Cd–Te (2.77 to 2.80 Å long, and changing most at 2.77).", "For the three strongest lines above 50 cm⁻¹, the sites with at least 15% of the kinetic energy are: none in the A1 line at 135 cm⁻¹; Te8 (15%) in the A1 line at 126 cm⁻¹; Cd1 (31%), Te10 (31%), Te6 (19%) and Cd2 (19%) in the E line at 153 cm⁻¹. An element's sites are numbered in the structure's order.", "With a least direct gap of only 1.42 eV in r²SCAN+rVV10, the Raman strengths are rough, and in our test a gap of 1.2 eV gave ZnO the wrong strongest line. They grow fast as a gap narrows, so any error in the gap shows in them, and a laser of 2.33 eV that is near the real gap, or above it, gives other strengths, by resonance.", "The lowest frequency is too near zero to tell whether the crystal would distort, since for such a vibration a real one under 20 cm⁻¹ can't be told from an imaginary one.", "The remaining notes are on the crystal's structure and ground state.", "The ground state's band edges weren't searched for again with spin–orbit coupling, so its gap with that may be too wide."]}, "run_times": {"this_property": ["r²SCAN+rVV10 finite-difference Γ-point phonons with their ground state (20 atoms, 49 k-points): 7.7 min on 16 vCPUs (AMD EPYC).", "r²SCAN DFPT permittivity and Born charges with their ground state (20 atoms, 49 k-points, 242-point k-mesh for the density and further k-points of its own for the field's response): 10 s on one H100 GPU.", "r²SCAN DFPT Raman tensors and χ⁽²⁾ with their ground state (20 atoms, 36 k-points, 242-point k-mesh for the density and further k-points of its own for the field's response): 74 min on 16 vCPUs (Intel Xeon).", "Together these used 22 vCPU-hours and 10 s of an H100."]}}